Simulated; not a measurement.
{"what": "Modifying a surface, as before an etch: added HF, on bare bixbyite In₂O₃(111)", "coverage": "6 HF molecules in the cell, which is 3.4 per nm², or 6 for each (1×1) cell of the unreconstructed face", "series": "The coverage changes, through 1, 3, 6, 9, 12 and 18 in the cell.", "method": "Plane-wave PAW DFT in our DFT code, with a smooth cutoff centred on 570 eV, a Γ-centred 2×2 mesh, a dipole correction, and Gaussian smearing of 0.02 eV, extrapolated to zero. Slabs and gases were relaxed in r²SCAN+rVV10. RPBE, rev-vdW-DF2 and HSE06 are single points on the r²SCAN+rVV10 structures and lattice, and of those only rev-vdW-DF2 has dispersion. The cell keeps the untreated lattice, so a modified layer can be strained. Energies have no zero-point, thermal or spin–orbit terms, and none is a barrier. Each slab's energy had a search for lower electronic states, spin-polarised ones included (a lighter one in HSE06). Each gas is the lowest of a few shapes, in each functional's own lowest spin, which needn't be the measured ground state.", "starting_surface": "In₄₈O₇₂, over 177.7 Å². The slab was cut from the bulk crystal, with 3 trilayers, of which the lowest is held. Its back is bare and relaxed.", "search": "Basin hopping with short anneals, on the learned potentials PET-MAD-XS and PET-MAD-S (1.6), which have no spin, tried 9,866 structures, with the added atoms on the surface, in its bonds and beneath it. From the lowest, 200 more were tried on another learned potential. The lowest structures with other added elements were also tried here, first on a learned potential. The surface's own atoms could move, but none was added or lost. A structure didn't count if a molecule had come off (but for a hydride that hydrogen bonds hold), if two like added atoms had bonded, if one lay among the held atoms, or if it stood over 6 Å above the starting top. DFT calculated 20 of them and relaxed 16, with PET-MAD-S choosing the optimiser's steps. The lowest in this cell needn't be the real surface's form, nor one that it can reach.", "known_errors": "This surface's values haven't been checked against measurements. On elemental metals, r²SCAN+rVV10 overbound 14 measured adatoms by a mean 12% of their bonds (0.41 eV), and RPBE erred by 5%. Against nine measured enthalpies of reactions among main-group gases, the bare electronic energies were off by a mean 2% (0.16 eV) in r²SCAN+rVV10, 8% in RPBE, 5% in rev-vdW-DF2 and 2% in HSE06. Against four of tungsten's fluorides, which also lack spin–orbit coupling, r²SCAN+rVV10 overbound by a mean 7% (0.9 eV). Removal energies haven't been checked against measurements, and aren't etch rates. They can jump by several eV between coverages, with how well the hole heals. Of about 1,600 whose remaining atoms another calculation also reached, a fifth were over 10% lower with the rest in its lowest known form. RPBE's removal energies can be far below the others'. In one test each on Si, TiN and HfO₂, relaxing the slabs in RPBE at its own volume raised them by 1, 5 and 19% (up to 0.65 eV), which closed under a fifth of that difference. A second search, twice as hard and from another seed, ended over 0.05 eV a cell above or below the first in 3 of 78 plain overlayers, and in 33 of 76 rebuilt layers. Those 33 differed by a median 3% of the mean reaction energy (0.04 eV), and four by over 10%. On the same structures and one k-point, VASP differed from our DFT code by a mean 0.7% in both 173 reaction energies (0.01 eV) and 100 removal energies (0.03 eV). Lower structures can still have been missed. A rebuilt layer's shift of levels depends on the structure that its search ended in, which all the methods share. In 76 such layers a second search moved it by a mean 22% (0.24 eV) in r²SCAN+rVV10, and by up to 2 eV, with a change of sign. It moved 78 plain overlayers' shifts by a mean 4%, and seven of those by 0.05 to 0.5 eV.", "lowest_structure_in_r²SCAN+rVV10": "Back bonds broken in the cell: 3. Added atoms that lie beneath a neighbour, other than H on N, O or a halogen: 0. Still whole: 0 of the 6 HF. Formed, and still on the surface: 1 H₂O (1 bonded to an atom of the surface).", "reaction_energies_eV (negative is downhill)": [{"reaction": "HF(g) → HF(surface, split or whole)", "mean_from_the_starting_surface": {"r²SCAN+rVV10": -1.73, "RPBE": -1.03, "rev-vdW-DF2": -1.42, "HSE06": -1.43}, "methods_on_its_sign": "they agree", "mean_from_3_to_6_in_the_cell": {"r²SCAN+rVV10": -1.4, "RPBE": -0.65, "rev-vdW-DF2": -1.09, "HSE06": -1.13}}], "taking_off_an_atom": {"about": "The energy to take one atom of the surface into the gas, alone or with ligands from within 5 Å. PET-MAD-S ranked up to 12 unlike atoms that have enough within that reach, mostly with only their own and the nearest others, and DFT relaxed what the easiest of those left behind. That had no further search, so each value is an upper bound on its reaction's energy in this cell. A lone atom was taken from a modified site. Bonds and moves are net changes, since a like atom can drop into the hole. Only these products were tried.", "from_this_surface": [{"leaves_as": "InF₃(g)", "its_unpaired_electrons_in_r²SCAN+rVV10": 0, "energy_eV": {"r²SCAN+rVV10": 5.82, "RPBE": 2.94, "rev-vdW-DF2": 4.74, "HSE06": 4.49}, "methods_on_the_sign": "they agree", "bonds_cut": {"In–O": 5, "In–F": 5}, "net_bonds_gained_by_the_rest": {"In–O": 1}, "its_ligands": "It had 1 of its 3 ligands, and took 2 from other atoms.", "atoms_tried": 6, "largest_move_of_the_rest_Å": 1.48}, {"leaves_as": "H₂O(g)", "its_unpaired_electrons_in_r²SCAN+rVV10": 0, "energy_eV": {"r²SCAN+rVV10": 1.35, "RPBE": 0.69, "rev-vdW-DF2": 1.14, "HSE06": 1.13}, "methods_on_the_sign": "they agree", "bonds_cut": {"In–O": 1}, "net_bonds_gained_by_the_rest": {"In–F": 1}, "its_ligands": "It had 2 of its 2 ligands already.", "atoms_tried": 12, "largest_move_of_the_rest_Å": 0.98}]}, "the_modified_layer": {"about": "All in r²SCAN+rVV10, as means over each group. For the surface's own atoms, two numbers are the values before and after the modification. Bonds are judged by distance. A back bond joins two of the starting surface's atoms, other than H and terminal groups, and counts as broken once it's 25% longer or another atom has gone into it. ICOHP (more negative for a stronger covalent bond, and not a bond energy) and the bond order ICOBI come from our DFT code's own, still provisional projection, and compare only between bonds of the same elements. Bader's charges are left out where their basins are in doubt. Löwdin's depend on the projection, and show only trends.", "added_atoms": [{"atoms": "3 F, bonded to 2 In", "height_over_those_Å": 1.1, "Bader_charge_e": -0.79, "Löwdin_charge_e": -0.52, "F–In": {"length_Å": 2.217, "range_Å": [2.08, 2.35], "ICOHP_eV": -3.02, "ICOBI": 0.3}}, {"atoms": "2 F, bonded to 1 In", "height_over_those_Å": 1.8, "Bader_charge_e": -0.78, "Löwdin_charge_e": -0.56, "F–In": {"length_Å": 2.052, "range_Å": [2.03, 2.08], "ICOHP_eV": -4.46, "ICOBI": 0.43}}, {"atoms": "1 F, bonded to 3 In", "height_over_those_Å": -0.15, "Bader_charge_e": -0.8, "Löwdin_charge_e": -0.48, "F–In": {"length_Å": 2.252, "range_Å": [2.15, 2.34], "ICOHP_eV": -2.49, "ICOBI": 0.23}}, {"atoms": "6 H, bonded to 1 O", "height_over_those_Å": 0.6, "Bader_charge_e": 0.62, "Löwdin_charge_e": 0.41, "H–O": {"length_Å": 0.976, "range_Å": [0.96, 1.01], "ICOHP_eV": -9.19, "ICOBI": 0.77}}], "lowest_and_highest_added_atom_over_the_starting_top_Å": [-1.16, 1.22], "mean_distance_to_the_nearest_like_added_atom_Å": {"H": 2.79, "F": 3.7}, "the_surface's_atoms": [{"atoms": "8 In, bonded to 1 F of the added atoms", "rise_Å": 0.08, "Bader_charge_e": [1.9, 1.98], "change_of_Löwdin_charge_e": 0.05, "back_bonds_an_atom": {"before": 5.1, "kept": 5.0, "broken": 0.1}, "kept_back_bonds": {"to": "O", "length_Å": [2.159, 2.193], "ICOHP_eV": [-3.75, -3.5], "ICOBI": [0.471, 0.423]}}, {"atoms": "1 In, bonded to 3 F of the added atoms", "rise_Å": 0.03, "Bader_charge_e": [1.91, 2.05], "change_of_Löwdin_charge_e": 0.11, "back_bonds_an_atom": {"before": 5.0, "kept": 3.0, "broken": 2.0}, "kept_back_bonds": {"to": "O", "length_Å": [2.195, 2.15], "ICOHP_eV": [-3.39, -3.73], "ICOBI": [0.426, 0.444]}}, {"atoms": "4 O, bonded to 1 H of the added atoms", "rise_Å": 0.22, "Bader_charge_e": [-1.24, -1.26], "change_of_Löwdin_charge_e": 0.06, "back_bonds_an_atom": {"before": 3.0, "kept": 2.8, "broken": 0.2}, "kept_back_bonds": {"to": "In", "length_Å": [2.14, 2.262], "ICOHP_eV": [-4.11, -2.91], "ICOBI": [0.527, 0.342]}}, {"atoms": "1 O, bonded to 2 H of the added atoms", "rise_Å": 1.5, "Bader_charge_e": [-1.26, -1.22], "change_of_Löwdin_charge_e": 0.15, "back_bonds_an_atom": {"before": 3.0, "kept": 1.0, "broken": 2.0}, "kept_back_bonds": {"to": "In", "length_Å": [2.159, 2.194], "ICOHP_eV": [-4.06, -3.27], "ICOBI": [0.536, 0.374]}}], "broken_back_bonds_in_the_cell": 3}, "levels_eV": {"about": "The edges are the highest filled and lowest empty levels on the mesh, from the vacuum over the top face. The whole slab's are often states of its untreated back, so the upper half's take only levels with a third or more of their weight above about the starting slab's middle, and can jump by 1 eV or more as a level crosses that share. They are a thin slab's, which may be surface states, and aren't the bulk's ionisation energy or electron affinity.", "edges": {"r²SCAN+rVV10": {"before": {"whole_slab": [-6.5, -5.09], "upper_half": [-6.5, -5.09]}, "after": {"whole_slab": [-6.5, -5.02], "upper_half": [-6.91, -5.02]}}, "HSE06": {"before": {"whole_slab": [-7.18, -4.8], "upper_half": [-7.18, -4.8]}, "after": {"whole_slab": [-7.24, -4.76], "upper_half": [-7.61, -4.76]}}}, "rise_of_the_vacuum_level_over_the_held_atoms'_potential": {"r²SCAN+rVV10": 0.01, "RPBE": 0.04, "rev-vdW-DF2": 0.0, "HSE06": 0.06}}, "other_structures": {"others_that_r²SCAN+rVV10_relaxed_to_within_0.01_to_0.2_eV_a_cell": 9, "some_with_other_sites_or_bonds (which needn't be the next lowest)": [{"r²SCAN+rVV10_energy_above_this_one_eV_a_cell": 0.01, "added_atoms": "6 H bonded to 1 O; 2 F bonded to 1 In; 2 F bonded to 2 In; 2 F bonded to 3 In. Broken bonds of the surface's own: 3."}, {"r²SCAN+rVV10_energy_above_this_one_eV_a_cell": 0.31, "added_atoms": "5 H bonded to 1 O; 2 F bonded to 1 In; 2 F bonded to 2 In; 1 F bonded to 1 H and 1 In; 1 F bonded to 3 In; 1 H bonded to 1 F. Broken bonds of the surface's own: 0."}]}, "structure": {"about": "Relaxed in r²SCAN+rVV10, in Cartesian Å, and without its 54 deepest atoms.", "cell": [[14.324, 0.0, 0.0], [-7.162, 12.405, 0.0], [0.0, 0.0, 27.0]], "added": ["H 9.59 5.81 11.17", "H 10.05 7.35 11.04", "F 9.30 2.53 11.02", "H 5.60 11.21 10.99", "H -0.14 1.93 10.97", "H -5.37 11.43 10.96", "F -4.47 8.83 10.78", "H 10.81 2.16 10.72", "F 2.45 11.03 10.26", "F 1.54 4.82 10.16", "F 8.21 4.84 9.84", "F 10.49 3.91 8.78"], "others": ["O 10.34 6.38 10.98", "O 11.57 1.75 10.23", "O 0.10 1.90 10.04", "O 5.56 11.33 10.03", "O -5.49 11.44 10.00", "O 3.59 1.87 9.64", "O 6.91 8.34 9.63", "O -1.68 4.98 9.54", "O 5.36 5.31 9.48", "O -1.92 11.56 9.45", "O 3.84 8.24 9.40", "O 6.74 2.03 9.39", "In 10.90 0.03 9.21", "In 8.65 2.84 9.12", "In 8.74 9.29 9.08", "In 1.83 2.90 9.08", "In 5.08 3.24 9.02", "In 7.10 6.39 9.02", "In -3.36 6.11 8.89", "In 7.15 12.40 8.88", "In 7.08 0.01 8.87", "In 3.52 6.23 8.86", "In -1.67 3.00 8.80", "In -3.76 12.33 8.77", "In -0.04 5.87 8.77", "In 2.16 9.31 8.75", "In 5.40 9.47 8.70", "In -1.81 9.64 8.64", "O -1.83 7.59 8.53", "O 1.58 7.11 8.49", "O 0.32 10.29 8.49", "O 9.09 0.80 8.38", "O 9.14 7.23 8.38", "O 3.24 4.20 8.17", "O -3.92 10.14 8.10", "O 0.27 3.79 8.02", "O 3.73 10.72 8.01", "O 12.62 0.93 7.96", "O 1.62 0.94 7.92", "O 7.22 10.49 7.92", "O 8.73 3.22 7.01", "O 7.04 6.05 6.96", "O 5.49 3.12 6.94", "O 6.84 0.07 6.73", "O 10.91 5.88 6.73", "O 3.79 6.48 6.69", "O -3.26 12.39 6.58", "O 12.36 3.36 6.58", "O -0.26 6.22 6.56", "O 1.93 9.07 6.53", "O 5.24 9.02 6.53", "O -1.60 9.55 6.49", "In 9.00 6.94 6.22", "In 8.70 1.15 6.20", "In -1.98 7.42 6.15", "In 1.74 6.97 6.14", "In 0.31 10.45 6.13", "In 3.77 4.30 6.11", "In -3.59 10.32 5.97", "In -0.01 4.13 5.95", "In 3.59 10.35 5.94", "In 7.13 4.12 5.93", "In 12.55 1.34 5.85", "In 2.04 0.85 5.82", "In 10.49 3.99 5.82", "In 6.90 10.19 5.81"]}, "run_times": ["r²SCAN+rVV10 relaxation of the starting surface in our DFT code, with other functionals' single points (120 atoms): 1,735 s on 16 vCPUs (Intel Xeon).", "r²SCAN+rVV10 relaxations of a gas in our DFT code, with other functionals' single points, 3 runs (2 to 4 atoms): 164 to 1,851 s each on 8 vCPUs (AMD EPYC, Intel Xeon).", "relaxations with the treatment undone, on the learned potential PET-MAD-S (1.6): 45 s on 16 vCPUs (AMD EPYC).", "HSE06 single points in our DFT code, from r²SCAN+rVV10's states (120 atoms): 53 s on one H200.", "basin hopping on the learned potentials PET-MAD-XS and PET-MAD-S (1.6), 2 runs (132 atoms): 2,768 to 5,263 s each on 16 vCPUs (AMD EPYC, Intel Xeon).", "random changes to structures, with no calculation: 6 s on 4 vCPUs (Intel Xeon).", "relaxations with a learned potential, and not DFT, 2 runs (132 atoms): 2 to 37 s each on one shared H100.", "r²SCAN+rVV10 relaxations of a coverage's candidates in our DFT code, with other functionals' single points (132 atoms): 3,477 s on 16 vCPUs (AMD EPYC).", "r²SCAN+rVV10 relaxations of the surfaces that products leave behind, in our DFT code, with other functionals' single points (128 atoms): 2,056 s on 16 vCPUs (AMD EPYC).", "HSE06 single points in our DFT code, from r²SCAN+rVV10's states (132 atoms): 2,438 s on 32 vCPUs (AMD EPYC)."]}